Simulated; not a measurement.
{"formula": "AgTiVO5", "space_group": "C2/c", "property": "Seebeck coefficient against doping and temperature", "of": {"carriers": "holes"}, "method": {"name": "Boltzmann equation at a constant relaxation time, on HSE06's bands with spin–orbit coupling, as our own script fitted them to its levels and r²SCAN's", "program": "The DFT code and BoltzTraP2 26.3.1", "known_error": "In our only tests with gaps over 1 eV in r²SCAN, on three oxides and TiCoSb, whose gaps reach 2.2 eV, it fell short of all 14 measured coefficients, typically by a third."}, "notes": ["BoltzTraP2 interpolated the bands from 167 k-points that symmetry leaves distinct, and misses further points near the edges by about 1 meV.", "Each mass is that of one parabolic band with as many holes and the same conductivity or Seebeck coefficient.", "The values without an axis are for grains of all orientations side by side. In so low a symmetry the axes are the conductivity's principal ones, which are found anew at each doping and temperature.", "While one sign of carrier conducts, the coefficient depends on how the relaxation time changes with energy, and not on its length. The second set of values has scattering in proportion to the density of states, which in doped crystals missed measurements by more, nearly always falling short, and sometimes had the wrong sign.", "Doping only moves the Fermi level in the static crystal's bands, which is crude at 10²¹ per cm³. Phonon drag and polarons are left out, and whether the crystal can be so doped or so heated isn't calculated.", "The remaining notes are on the crystal's structure and ground state.", "r²SCAN puts Cu's and Ag's filled d levels too high, so such a compound's gap is typically 0.8 to 1.5 eV too narrow, and can close."], "caution": "Some of these results are doubtful; see the notes after them.", "structure": {"cell": {"a": 6.849, "b": 8.91, "c": 7.201, "beta": 113.61}, "sites": [["Ag", "4e", 0, 0.3223, 0.25], ["Ti", "4a", 0, 0, 0], ["V", "4e", 0, 0.6787, 0.25], ["O", "4e", 0, 0.061, 0.25], ["O", "8f", 0.0977, 0.2067, 0.6161], ["O", "8f", 0.1994, 0.4328, 0.9123]], "relaxed_in": "r²SCAN", "starting_structure": "a calculated one from the Alexandria database"}, "values": {"net_doping_per_cm3": [1e+18, 1e+19, 1e+20, 1e+21], "seebeck_coefficient_microvolt_per_K": {"300 K": [762, 563, 365, 162], "600 K": [795, 596, 398, 195], "900 K": [814, 615, 417, 215]}, "seebeck_coefficient_with_scattering_by_density_of_states_microvolt_per_K": {"300 K": [759, 561, 362, 160], "600 K": [790, 591, 392, 189], "900 K": [807, 608, 409, 207]}, "seebeck_coefficient_by_axis_microvolt_per_K": {"best conducting": {"300 K": [756, 557, 359, 156], "600 K": [785, 587, 388, 184], "900 K": [804, 605, 407, 204]}, "second": {"300 K": [772, 573, 374, 171], "600 K": [805, 607, 408, 206], "900 K": [822, 624, 425, 223]}, "third": {"300 K": [757, 559, 360, 160], "600 K": [800, 601, 402, 202], "900 K": [822, 624, 425, 224]}}, "conductivity_over_relaxation_time_1e18_per_ohm_m_s": {"300 K": [0.0056, 0.056, 0.56, 5.4], "600 K": [0.0045, 0.045, 0.44, 4.2], "900 K": [0.0034, 0.034, 0.34, 3.2]}, "conductivity_over_relaxation_time_by_axis_1e18_per_ohm_m_s": {"best conducting": {"300 K": [0.0085, 0.085, 0.85, 8.1], "600 K": [0.0064, 0.064, 0.63, 5.9], "900 K": [0.0047, 0.047, 0.47, 4.3]}, "second": {"300 K": [0.0062, 0.062, 0.62, 6.2], "600 K": [0.0053, 0.053, 0.53, 5.1], "900 K": [0.0043, 0.043, 0.43, 4.1]}, "third": {"300 K": [0.002, 0.02, 0.2, 1.9], "600 K": [0.0016, 0.016, 0.16, 1.5], "900 K": [0.0013, 0.013, 0.13, 1.2]}}, "fermi_level_below_the_valence_band_top_eV": {"300 K": [-0.18, -0.12, -0.06, 0.01], "600 K": [-0.4, -0.28, -0.16, -0.03], "900 K": [-0.63, -0.45, -0.27, -0.08]}, "conductivity_mass_in_electron_masses": {"300 K": [5.0, 5.0, 5.1, 5.2], "600 K": [6.3, 6.3, 6.4, 6.7], "900 K": [8.2, 8.2, 8.3, 8.8]}, "seebeck_mass_in_electron_masses": {"300 K": [8.0, 8.0, 7.9, 6.8], "600 K": [5.2, 5.2, 5.1, 4.6], "900 K": [4.0, 4.0, 4.0, 3.6]}, "highest_power_factor_over_relaxation_time_1e10_W_per_m_K2_s": {"300 K": 15, "600 K": 16, "900 K": 15}, "doping_at_that_power_factor_per_cm3": {"300 K": 8e+20, "600 K": 1e+21, "900 K": 1e+21}, "seebeck_coefficient_at_that_power_factor_microvolt_per_K": {"300 K": 186, "600 K": 195, "900 K": 215}, "gap_of_these_bands_eV": 2.74}, "ground_state": {"method": "r²SCAN", "program": "dft", "energy_above_hull_meV_per_atom": 27, "magnetic_order": "none"}, "notes_on_the_results": {"notes": ["The holes are so heavy that they may hop rather than move in bands, which the calculation assumes.", "The bands are r²SCAN's, corrected by a fit to HSE06's own levels at 40 k-points. Near the edges the fit misses a point that is left out of it by about 4 meV, on average.", "The bands have a gap of 2.74 eV, against a gap of 1.58 eV in r²SCAN with spin–orbit coupling.", "Within 0.3 eV of their top, the valence bands have maxima at Γ (one valley) and at a point near k = (0, 0.36, 0.5) (2 valleys, 0.20 eV lower). Here k is in the reciprocal axes of the conventional cell. Valleys with a barrier of under 15 meV between them count as one.", "The highest power factor is sought among the dopings of 10¹⁷ to 10²¹ per cm³ that give the coefficient the carriers' own sign, and leave the Fermi level within 0.5 eV of the gap. At 600 and 900 K it is still rising at one of those limits."]}, "run_times": {"this_property": ["r²SCAN+SOC single point with band energies, 4 runs (16 atoms, 48 k-points): from 14 s (bands at 10 k-points) to 67 s (bands at 96 k-points) on 16 vCPUs (Intel Xeon), summing to 2.4 min.", "Gaussian-process model of a hybrid's correction to the bands, 3 runs: 1 to 2 s each on 4 vCPUs (AMD EPYC), summing to 5 s.", "HSE06+SOC single point with band energies, 3 runs (16 atoms, 3×3×3 k-mesh, light settings): from 82 s (bands at 9 k-points) to 2.6 min (bands at 12 k-points) on 16 vCPUs, summing to 6.2 min.", "BoltzTraP2, band interpolation and Boltzmann transport (16 atoms, 14 bands, 167 irreducible k-points): 6 s on 4 vCPUs (AMD EPYC).", "BoltzTraP2, band interpolation and search for valleys (16 atoms, 14 bands, 167 irreducible k-points): 2 s on 4 vCPUs (AMD EPYC).", "Together these used 2.3 vCPU-hours."]}}